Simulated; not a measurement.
{"formula": "C22H16N2O14", "space_group": "P-1", "property": "electric field gradients and quadrupole couplings", "method": {"name": "r²SCAN+rVV10", "program": "dft", "known_error": "In our tests on 74 crystals, 83 quadrupole couplings of various elements lay typically 10% from the measured ones, and within 25% four times in five, though small ones can be far off."}, "notes": ["The gradients are for atoms at rest. Vzz is the tensor's principal value of largest size. A coupling is the size of eQVzz/h, for the isotope's tabulated quadrupole moment Q (Stone, IAEA, INDC(NDS)-0833, 2021). A site's number counts its element's sites in the structure's order.", "Our tests had no ²H, and no ¹⁴N in a molecule. Where water or a CH₃, NH₃ or NH₄ group turns, a measured coupling is an average, and can be far smaller.", "The remaining notes are on the crystal's structure and ground state.", "In a crystal of molecules, the gap in r²SCAN+rVV10 was typically 35 to 45% narrower than by G₀W₀ in our tests."], "caution": "Some of these results are doubtful; see the notes after them.", "structure": {"cell": {"a": 7.714, "b": 7.996, "c": 8.558, "alpha": 78.73, "beta": 80, "gamma": 81.07}, "sites": [["C", "2i", 0.0257, 0.072, 0.3421], ["C", "2i", 0.0425, 0.1628, 0.4575], ["C", "2i", 0.1594, 0.5488, 0.0591], ["C", "2i", 0.2967, 0.4204, 0.991], ["C", "2i", 0.3185, 0.4193, 0.826], ["C", "2i", 0.3308, 0.9121, 0.8811], ["C", "2i", 0.4089, 0.3095, 0.0874], ["C", "2i", 0.4306, 0.7988, 0.1481], ["C", "2i", 0.4536, 0.3081, 0.7566], ["C", "2i", 0.4533, 0.799, 0.9832], ["C", "2i", 0.4679, 0.2982, 0.5832], ["H", "2i", 0.0438, 0.1245, 0.2147], ["H", "2i", 0.0611, 0.6281, 0.2542], ["H", "2i", 0.0801, 0.2913, 0.4291], ["H", "2i", 0.1299, 0.0792, 0.8782], ["H", "2i", 0.2302, 0.5052, 0.7517], ["H", "2i", 0.3243, 0.884, 0.2018], ["H", "2i", 0.3895, 0.8182, 0.5788], ["H", "2i", 0.3928, 0.3113, 0.2155], ["O", "2i", 0.029, 0.1776, 0.7251], ["O", "2i", 0.0821, 0.6689, 0.9759], ["O", "2i", 0.1328, 0.5233, 0.2191], ["O", "2i", 0.2068, 0.012, 0.958], ["O", "2i", 0.3442, 0.9152, 0.7358], ["O", "2i", 0.356, 0.3677, 0.4992], ["O", "2i", 0.3853, 0.7985, 0.4688], ["N", "2i", 0.0154, 0.0913, 0.6153]], "relaxed_in": "r²SCAN+rVV10", "starting_structure": "a measured one from the Crystallography Open Database"}, "values": {"sites": {"C1": {"Vzz_1e21_V_per_m2": -3.07, "asymmetry": 0.21}, "C2": {"Vzz_1e21_V_per_m2": -3.08, "asymmetry": 0.23}, "C3": {"Vzz_1e21_V_per_m2": 3.55, "asymmetry": 0.88}, "C4": {"Vzz_1e21_V_per_m2": 2.22, "asymmetry": 0.54}, "C5": {"Vzz_1e21_V_per_m2": 4.02, "asymmetry": 0.07}, "C6": {"Vzz_1e21_V_per_m2": 3.68, "asymmetry": 0.77}, "C7": {"Vzz_1e21_V_per_m2": 3.98, "asymmetry": 0.14}, "C8": {"Vzz_1e21_V_per_m2": 3.85, "asymmetry": 0.07}, "C9": {"Vzz_1e21_V_per_m2": 2.32, "asymmetry": 0.49}, "C10": {"Vzz_1e21_V_per_m2": 2.09, "asymmetry": 0.65}, "C11": {"Vzz_1e21_V_per_m2": 3.49, "asymmetry": 0.88}, "H1": {"Vzz_1e21_V_per_m2": 2.69, "asymmetry": 0.1, "isotope": "2H", "quadrupole_coupling_size_MHz": 0.186, "highest_NQR_line_MHz": 0.144}, "H2": {"Vzz_1e21_V_per_m2": 2.81, "asymmetry": 0.14, "isotope": "2H", "quadrupole_coupling_size_MHz": 0.194, "highest_NQR_line_MHz": 0.153}, "H3": {"Vzz_1e21_V_per_m2": 2.72, "asymmetry": 0.09, "isotope": "2H", "quadrupole_coupling_size_MHz": 0.188, "highest_NQR_line_MHz": 0.145}, "H4": {"Vzz_1e21_V_per_m2": 2.65, "asymmetry": 0.12, "isotope": "2H", "quadrupole_coupling_size_MHz": 0.183, "highest_NQR_line_MHz": 0.143}, "H5": {"Vzz_1e21_V_per_m2": 2.84, "asymmetry": 0.02, "isotope": "2H", "quadrupole_coupling_size_MHz": 0.196, "highest_NQR_line_MHz": 0.148}, "H6": {"Vzz_1e21_V_per_m2": 2.91, "asymmetry": 0.03, "isotope": "2H", "quadrupole_coupling_size_MHz": 0.201, "highest_NQR_line_MHz": 0.152}, "H7": {"Vzz_1e21_V_per_m2": 3.01, "asymmetry": 0.11, "isotope": "2H", "quadrupole_coupling_size_MHz": 0.208, "highest_NQR_line_MHz": 0.162}, "H8": {"Vzz_1e21_V_per_m2": 2.7, "asymmetry": 0.03, "isotope": "2H", "quadrupole_coupling_size_MHz": 0.187, "highest_NQR_line_MHz": 0.141}, "O1": {"Vzz_1e21_V_per_m2": 25.6, "asymmetry": 0.43, "isotope": "17O", "quadrupole_coupling_size_MHz": 15.9, "highest_NQR_line_MHz": 4.6}, "O2": {"Vzz_1e21_V_per_m2": -14.7, "asymmetry": 0.11, "isotope": "17O", "quadrupole_coupling_size_MHz": 9.11, "highest_NQR_line_MHz": 2.73}, "O3": {"Vzz_1e21_V_per_m2": 12.9, "asymmetry": 0.39, "isotope": "17O", "quadrupole_coupling_size_MHz": 7.98, "highest_NQR_line_MHz": 2.33}, "O4": {"Vzz_1e21_V_per_m2": 12.6, "asymmetry": 0.28, "isotope": "17O", "quadrupole_coupling_size_MHz": 7.82, "highest_NQR_line_MHz": 2.31}, "O5": {"Vzz_1e21_V_per_m2": -14.3, "asymmetry": 0.29, "isotope": "17O", "quadrupole_coupling_size_MHz": 8.87, "highest_NQR_line_MHz": 2.62}, "O6": {"Vzz_1e21_V_per_m2": -14.6, "asymmetry": 0.05, "isotope": "17O", "quadrupole_coupling_size_MHz": 9.03, "highest_NQR_line_MHz": 2.71}, "O7": {"Vzz_1e21_V_per_m2": 12.9, "asymmetry": 0.35, "isotope": "17O", "quadrupole_coupling_size_MHz": 7.98, "highest_NQR_line_MHz": 2.34}, "N": {"Vzz_1e21_V_per_m2": 4.06, "asymmetry": 0.22, "Vzz_axis": "towards a neighbouring O", "isotope": "14N", "quadrupole_coupling_size_MHz": 2.01, "highest_NQR_line_MHz": 1.61}}}, "ground_state": {"method": "r²SCAN+rVV10", "program": "dft", "energy_above_hull_meV_per_atom": 237, "magnetic_order": "none"}, "notes_on_the_results": {"notes": ["By Löwdin's projections, N's p orbital along the axis of Vzz holds 1.03 electrons, and the two across it 1.25 each on average. These counts move charge from anions to cations, so they compare only between sites with like neighbours, and to about 0.03 electron. In our tests such counts followed large changes of a gradient, but not always those of about 10%.", "Where the asymmetry is near 1, Vzz's sign and axis say little."]}, "run_times": {"this_property": ["r²SCAN+rVV10 single point with electric field gradients (54 atoms, 80 k-points): 29 s on 16 vCPUs (Intel Xeon).", "r²SCAN+rVV10 single point (54 atoms, 80 k-points): 54 s on 16 vCPUs (Intel Xeon).", "Together these used 22 vCPU-minutes."]}}